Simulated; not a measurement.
{"formula": "MnPt6Au", "space_group": "P4/mmm", "property": "electric field gradients and quadrupole couplings", "method": {"name": "r²SCAN", "program": "dft", "known_error": "These runs use the DFT code's usual PAW data, as the ground state did."}, "notes": ["The gradients are for atoms at rest. Vzz is the tensor's principal value of largest size. A coupling is the size of eQVzz/h, for the isotope's tabulated quadrupole moment Q (Stone, IAEA, INDC(NDS)-0833, 2021). A site's number counts its element's sites in the structure's order.", "Spin–orbit coupling is left out, which can move the gradients at and beside Pt and Au. In our tests it moved some heavy elements' by next to nothing, and Bi's in Bi₂Se₃ by over half.", "The gradients are those of the magnetic state, whose order, uneven filling of the orbitals or slight distortion can give a site a gradient or an asymmetry that the structure's symmetry forbids. Where it makes a site's atoms differ, the largest is given. An NQR line leaves out the hyperfine field of that order, which would split it.", "The remaining notes are on the crystal's structure and ground state.", "r²SCAN can give a metal moments that are too large, or that the real one lacks, and can choose the wrong order."], "caution": "Some of these results are doubtful; see the notes after them.", "values": {"sites": {"Mn": {"Vzz_1e21_V_per_m2": -0.64, "asymmetry": 0.0, "isotope": "55Mn", "quadrupole_coupling_size_MHz": 5.15, "highest_NQR_line_MHz": 1.54}, "Pt1": {"Vzz_1e21_V_per_m2": -4.7, "asymmetry": 0.0}, "Pt2": {"Vzz_1e21_V_per_m2": 4.91, "asymmetry": 0.0}, "Pt3": {"Vzz_1e21_V_per_m2": -0.99, "asymmetry": 0.26}, "Au": {"Vzz_1e21_V_per_m2": 3.07, "asymmetry": 0.0, "Vzz_axis": "along c", "isotope": "197Au", "quadrupole_coupling_size_MHz": 40.6, "highest_NQR_line_MHz": 20.3}}}, "structure": {"cell": {"a": 3.934, "c": 7.948}, "sites": [["Mn", "1a", 0, 0, 0], ["Pt", "1c", 0.5, 0.5, 0], ["Pt", "1d", 0.5, 0.5, 0.5], ["Pt", "4i", 0, 0.5, 0.2414], ["Au", "1b", 0, 0, 0.5]], "relaxed_in": "r²SCAN", "starting_structure": "a calculated one from the Alexandria database"}, "ground_state": {"method": "r²SCAN", "program": "dft", "energy_above_hull_meV_per_atom": 30, "magnetic_order": "antiferromagnetic"}, "notes_on_the_results": {"notes": ["By Löwdin's projections in the DFT code, Au's d orbitals hold 9.67 electrons, and dxy + dx²−y² − (dxz + dyz)/2 − dz² is −0.01, with z along the axis of Vzz. These counts move charge from anions to cations, so they compare only between sites with like neighbours, and to about 0.03 electron. A positive imbalance makes Vzz more positive, but uneven p orbitals, which aren't counted, often outweigh it.", "The gradient at Pt1, Pt2 and Pt3 is what is left of large parts that cancel.", "The gradient at Au is less sure than the known error says. Those of linear gold(I) were 11 to 38% too small, and those of square-planar gold(III) up to 1.9 mm/s off, most of all where the measured one is near zero.", "At Mn, Pt1, Pt2 and Pt3, a coarser mesh of k-points may change the gradient by up to a quarter, or by 0.04 × 10²¹ V/m² where it is small.", "We haven't compared a gradient at Pt1, Pt2 and Pt3 with measurement, so the known error doesn't cover it."]}, "run_times": {"this_property": ["r²SCAN single point with electric field gradients, 3 runs (16 atoms, 768 k-points, spin-polarised): 56 s to 3.0 min each on 16 vCPUs (Intel Xeon), summing to 5.3 min.", "r²SCAN search for the lowest filling of the orbitals with electric field gradients (16 atoms, 768 k-points, spin-polarised): 78 s on 16 vCPUs (Intel Xeon).", "r²SCAN single point with electric field gradients on a coarser k-mesh as a check (16 atoms, 392 k-points, spin-polarised): 2.1 min on 4 vCPUs (Intel Xeon).", "r²SCAN single point (16 atoms, 392 k-points, spin-polarised): 39 s on 16 vCPUs (AMD EPYC).", "Together these used 2.1 vCPU-hours."]}}